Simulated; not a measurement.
{"formula": "Si", "space_group": "Fd-3m", "property": "point defect", "of": {"defect": "Sb on Si's site"}, "method": {"name": "r²SCAN supercell at one k-point, searched from several starting structures in PBEsol, corrected for its size, and set against HSE06's band edges, with the energies of the states that are stable or nearly so from a larger supercell of 128 atoms", "program": "VASP 6.6.1, with our DFT code for the band edges and the permittivity, and pydefect 0.10.1 for the correction", "known_error": "Twenty donors' levels were 0.15 eV from measured ones on average, but the seven deeper than 0.1 eV were 0.4 off and the worst 1.4; formation energies were 0.5 eV off for Schottky and Frenkel pairs, nearly all in halides, and a like calculation of neutral oxygen vacancies was 0.8 eV off; those tests had no larger supercell."}, "notes": ["Charges from +1 to −1 were calculated, in a supercell of 54 atoms whose images lie 11.5 Å apart. There, at one mean-value k-point, away from Γ, VASP relaxed eight defect structures with PBEsol, and then, with r²SCAN, the best at each charge that the defect held. A relaxation stops, often at its first step in the second functional, once it is predicted to gain under 4 meV more in the first or 8 meV in the second, and that gain is counted. One that runs out of steps may have up to 50 meV left. The size correction (after Kumagai and Oba) uses a static permittivity of 11.7.", "A DX centre isn't ruled out, since the search has missed that deep state of charge −1 in other such donors. Only the nearest neighbours are listed, so longer bonds may be left out."], "structure": {"origin_choice": 2, "cell": {"a": 5.444}, "sites": [["Si", "8a", 0.125, 0.125, 0.125]], "relaxed_in": "r²SCAN", "starting_structure": "a measured one from the Crystallography Open Database"}, "values": {"host_band_gap_eV": 1.15, "stable_charges": [1, 0], "further_charges_may_be_stable": true, "transition_levels": [{"charges": "+1/0", "above_valence_band_eV": 1.12, "below_conduction_band_eV": 0.03, "kind": "shallow donor"}], "formation_energy_with_fermi_level_at_valence_band_top_eV": {"+1": 0.12, "0": 1.23}, "formation_energy_with_fermi_level_in_mid_gap_eV": 0.69, "growth_for_these_energies": {"favours_the_defect": "most", "chemical_potentials_from_elements_at_0_K_eV": {"Sb": 0.0, "Si": 0.0}, "in_equilibrium_with": ["elemental Sb"]}}, "measured": ["Measured on Si (Fd-3m): defect level above the valence band 1.07 eV (for Sb, donor).", "Measured on Si (Fd-3m): defect level below the conduction band 39 meV (for Sb, donor ground state).", "Measured on Si (diamond, Fd-3m): defect level below the conduction band 0.039 eV (for Sb, donor)."], "ground_state": {"method": "r²SCAN", "program": "our DFT code", "energy_above_hull_meV_per_atom": 0, "magnetic_order": "none"}, "notes_on_the_results": {"notes": ["Aligned by the mean electrostatic potential, HSE06's valence-band top lies 0.27 eV below r²SCAN's, and its conduction-band bottom 0.09 eV above r²SCAN's, whose gap is 0.79 eV with the supercell's settings. Unless it is said below, a deep level stays put while those edges move, so its depth changes by that edge's shift.", "With r²SCAN, VASP also relaxed the states that are stable or nearly so in a larger supercell, of 128 atoms whose images lie 15.4 Å apart, and corrected them likewise. That changed their energies by −0.03 eV at +1. The results include those changes, while the structures and any other state's energy are the first cell's. Counting from the valence-band top, the first cell alone gave (+1/0) shallow, about 0.028 eV from the conduction-band bottom by a hydrogen-like model.", "The level (+1/0) is shallow: no deeper state of its electron was found by a search that began in PBEsol, and a hydrogen-like model with a calculated band mass of 0.28 free-electron masses binds it by roughly 0.028 eV.", "At a charge of +1, it has 4 Si at 2.55 Å, where Si had 4 Si at 2.36 Å.", "The remaining notes are on the crystal's structure and ground state.", "At its size, the gap in r²SCAN is typically 20 to 40% too narrow, by our tests, and can be under half the real one."]}, "run_times": {"this_property": ["Our DFT code, r²SCAN single point (2 atoms, 6×6×6 k-mesh): 5 s on 4 vCPUs (Intel Xeon).", "Our DFT code, HSE06 single point with band energies (2 atoms, 7×7×7 k-mesh, bands at 3 k-points): 4 s on 16 vCPUs (Intel Xeon).", "Our DFT code, r²SCAN single point with band energies (2 atoms, 432 k-points, bands at 4 k-points): 5 s on 4 vCPUs (Intel Xeon).", "Our DFT code, r²SCAN DFPT Γ-point phonons, permittivity and Born charges with their ground state (2 atoms, 7×7×7 k-mesh, 12×12×12 k-mesh for the density and further k-points of its own for the field's response): 14 s on 4 vCPUs (Intel Xeon).", "pydefect, finite-size charge corrections, 8 runs: 2 to 3 s each on 4 vCPUs (AMD EPYC), summing to 19 s.", "Its runs, timed or not, include those on the perfect crystal, and any on an element, but not those behind its hull of competing phases."]}}